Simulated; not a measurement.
{"formula": "Y3Ni4P4", "space_group": "Immm", "property": "orbital make-up of the electronic states", "method": {"name": "r²SCAN, with Löwdin's projections of the states", "program": "our DFT code", "known_error": "In our tests on 61 crystals, our DFT code and VASP agreed within 0.05 eV on a centre and 1 point on a share nine times in ten, but another choice of orbitals often changes a share by 10 to 60% of itself, and typically moves a centre by 0.1 eV, or by 0.3 for an early metal's d and 0.7 for a metal's p."}, "notes": ["Our DFT code projects the states on free atoms' orbitals, made orthogonal by Löwdin's method, and our own script averages over energy, so counts and shares are approximate.", "A shell's centre is the mean energy of the middle 80% of its filled states, over all its element's atoms, and its marks are the means around their 10% and 90% points. Its count includes its share of the bonds, so a formally empty shell has one too.", "Energies are from the Fermi level, and states are counted down to −12 eV, or −17 for Y 4d and P 3p. A shell may have gaps between its marks, so its centre is a mean and needn't be a level. Weight in a distant band can pull a mark far out, and the centre too.", "Densities of states are of both spins, and are converged to about 5%, except beside narrow peaks and in dips. Those at the Fermi level are averaged over about 0.1 eV, so beside a steep edge they take in its tail.", "The rest of the states lies in shells that aren't named, such as most elements' outer s, or in no orbital, as between the atoms. Most metals' empty p shells aren't projected on, so their neighbours' counts and shares take in part of that weight.", "The d shell of Y is wide enough to take in part of the neighbours' states, so its weight in the filled states and at the Fermi level can be too high."], "structure": {"cell": {"a": 3.849, "b": 3.883, "c": 22.727}, "sites": [["Y", "2a", 0, 0, 0], ["Y", "4j", 0.5, 0, 0.1494], ["Ni", "4i", 0, 0, 0.2506], ["Ni", "4j", 0.5, 0, 0.4043], ["P", "4i", 0, 0, 0.448], ["P", "4j", 0.5, 0, 0.3059]], "relaxed_in": "r²SCAN", "starting_structure": "a calculated one from the Alexandria database"}, "values": {"filled_shells": {"Y 4d": {"electrons_per_atom": 2.3, "centre_eV": -3.15, "lower_mark_eV": null, "upper_mark_eV": -0.4}, "Ni 3d": {"electrons_per_atom": 8.9, "centre_eV": -2.29, "lower_mark_eV": -4.3, "upper_mark_eV": -0.9}, "P 3p": {"electrons_per_atom": 3.8, "centre_eV": -4.54, "lower_mark_eV": -6.4, "upper_mark_eV": -1.4}}, "states_at_the_fermi_level_per_eV_per_atom": 0.39, "mean_states_per_eV_per_atom_in_ranges_from_the_fermi_level": {"−1.5 to 0 eV": 0.65, "−0.3 to 0 eV": 0.56, "0 to 0.3 eV": 0.36, "0 to 1.5 eV": 0.32}, "shares_at_the_fermi_level_percent": {"Ni 3d": 41, "Y 4d": 34, "P 3p": 15, "the rest": 10}, "states_at_the_fermi_level_per_eV_per_atom_of_its_element": {"Y 4d": 0.49, "Ni 3d": 0.45, "P 3p": 0.16}}, "ground_state": {"method": "r²SCAN", "program": "our DFT code", "energy_above_hull_meV_per_atom": 11, "magnetic_order": "none"}, "notes_on_the_results": {"notes": ["Part of Y 4d lies far down, among the s bands, which pull its lower mark down to −9.3 eV, so that isn't given as a value.", "Within 1.5 eV of the Fermi level the density of states, per eV and atom and averaged over about 0.1 eV, is highest (1.09) at the lower end of that range. Within 1.5 eV of the Fermi level it is lowest (0.25) at the upper end of that range."]}, "run_times": {"this_property": ["Our DFT code, r²SCAN single point with density of states (11 atoms, 9×9×9 k-mesh, 17×17×17 k-mesh for the density of states): 44 s on 16 vCPUs (AMD EPYC)."]}}